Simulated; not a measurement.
{"molecule": "InBrI", "what": "The cross section and rate for the ionisation of bromoiodoindium by electrons, with its polarisability, in the gas", "formula": "BrIIn", "about": "Each species is calculated as one molecule in vacuum, in its lowest form found. Molecules are chosen to fill series, and some have never been made.", "series": ["The ions of MBrI, in the gas", "The ions of InIX, in the gas", "The ions of InBrX, in the gas", "The ions of InBrₙI, in the gas", "The ions of InBr₂₋ₙIₙ, in the gas", "The ions of InBrIₙ, in the gas"], "method": {"structure": "The lowest form found of the neutral, a doublet, from starts that the learned potential OrbMol-v2 proposed. It was relaxed in ωB97X-D3(BJ), in PySCF.", "cross_section": "The binary-encounter-Bethe (BEB) model of Kim and Rudd (Phys. Rev. A 50, 3954), a formula with no fitted constant, on the binding and kinetic energies of Hartree–Fock orbitals from PySCF 2.15.1. Those are in def2-TZVP. The level with the largest share (95%) of the orbital that ωB97X-D3(BJ)'s ion lacks is moved to ωB97M-V's vertical ionisation energy, as is any that lies above that, and the others keep Hartree–Fock's energies, which are often too deep. The rates depend strongly on those levels, so they're rougher than the peak. It's the total over all the ions that a collision gives, but leaves out excitation followed by autoionisation. Orbitals of like energies are listed together. Atoms beyond Ne have that basis uncontracted, and SBKJC core potentials, after Huo and Kim (Chem. Phys. Lett. 319, 576). Ionisation from those cores is left out.", "on_G₀W₀'s_levels": "The same sum, on ωB97X-D3(BJ)'s orbitals in that basis, with their binding energies from PySCF's G₀W₀ (density-fitted, by analytic continuation), and with no level moved. Each estimates a band of the photoelectron spectrum, without spin–orbit coupling, though beyond about 20 eV a real band often breaks up into satellites. Levels that DFT puts deeper than 40 eV only keep DFT's energies, and are marked so. A level's make-up is Löwdin's, in the free atoms' orbitals. Each spin has levels of its own, which only roughly stand for the ion's multiplets.", "dipole_and_polarisability": "ωB97M-V without its VV10 term, in PySCF, with all electrons in x2c-TZVPPall and diffuse functions. The polarisability is the electronic part alone, from the dipole in small static fields."}, "checks_against_measurements": ["On 13 measured peak cross sections of main-group molecules (etchants, CO2 and halides of Si, Ga, Ge and Sn), BEB on Hartree–Fock's levels is off by a mean of 1.54 Å² (20.6%), and it misses the limits that were set beforehand (20% in values, 50% in their differences, and 85% of those with the right sign). Its mean signed error is -9.8%, and its largest is 3.71 Å². Its differences between related molecules are 38% off, and 10 of the 11 that are clearly not zero have the right sign. On those 13, BEB on G₀W₀'s levels is off by 22.7%, and misses the limits too. On 7 more (alcohols, oxides of nitrogen and C2H2), which are too few to judge, the two are off by 12.5% and 20.6%, or 16.1% and 19.5% with a rough value for SiMe4.", "The rates, and the cross sections away from the peak, aren't checked.", "On 240 measured photoelectron bands up to 20 eV, of 50 small closed-shell molecules with no metal (matched in order), G₀W₀ is off by a mean of 0.24 eV (1.6%) and at most 1.0 eV, which passes the limit of 3% that was set beforehand. On 58 measured first bands of closed shells, many with heavy atoms, G₀W₀ is off by a mean of 0.15 eV (1.3%) and at most 0.5 eV, which passes the limit of 3% that was set beforehand. Radicals' aren't checked.", "On 16 measured polarisabilities (of hydrides, halides, three metallocenes and OsO4), ωB97M-V is off by a mean of 0.31 Å³ (3.6%), which passes the limit of 6% that was set beforehand, as do its trends. It had no case like this one, so this counts as unchecked."], "vertical_ionisation_energy_eV": {"ωB97M-V": 8.39, "PBE0-D3(BJ)": 8.36, "r²SCAN-D4": 8.41, "B2GP-PLYP-D3(BJ)": 8.32, "CCSD(T)": 8.3}, "Hartree–Fock_orbitals_[binding_eV,kinetic_eV,electrons]": [[8.8, 18.7, 1, "moved to the ionisation energy"], [10.4, 13.6, 4], [11.1, 17.9, 1], [11.5, 17.1, 4], [12.3, 17.5, 1], [13.8, 17.1, 1], [14.8, 16.9, 1], [24.1, 13.6, 2], [27.0, 27.7, 1], [27.4, 30.6, 1], [29.5, 121.9, 8], [29.8, 107.1, 2], [99.0, 89.6, 6], [146.2, 59.7, 2]], "BEB_cross_section_Å²": {"10 eV": 0.224, "12 eV": 1.27, "15 eV": 3.79, "20 eV": 7.17, "30 eV": 10.7, "50 eV": 13.0, "70 eV": 13.0, "100 eV": 12.1, "200 eV": 9.18, "500 eV": 5.29, "1000 eV": 3.2}, "its_peak": {"eV": 60, "Å²": 13.1}, "BEB_rate_coefficient_for_Maxwellian_electrons_m³_per_s": {"kT = 2 eV": {"value": 6.7e-16, "with_the_methods'_highest_and_lowest_ionisation_energies": [6.6e-16, 6.8e-16]}, "kT = 3 eV": {"value": 4.8e-15, "with_the_methods'_highest_and_lowest_ionisation_energies": [4.7e-15, 4.8e-15]}, "kT = 5 eV": {"value": 2.6e-14, "with_the_methods'_highest_and_lowest_ionisation_energies": [2.6e-14, 2.7e-14]}, "kT = 10 eV": {"value": 1.2e-13, "with_the_methods'_highest_and_lowest_ionisation_energies": [1.1e-13, 1.2e-13]}}, "on_G₀W₀'s_levels": {"G₀W₀_levels_[binding_eV,kinetic_eV,electrons,make-up]": [[8.5, 20.3, 1, "33% In 5s, 27% I 5p"], [10.0, 14.3, 4, "86% I 5p"], [10.8, 17.3, 3, "83% Br 4p"], [10.9, 17.5, 2, "62% Br 4p, 25% I 5p"], [11.6, 18.2, 1, "45% Br 4p, 43% I 5p"], [13.4, 17.7, 1, "38% In 5s, 33% Br 4p"], [14.0, 17.7, 1, "45% In 5s, 28% Br 4p"], [20.9, 17.7, 2, "82% I 5s"], [23.5, 54.5, 2, "57% Br 4s, 34% In 4d"], [25.5, 79.8, 2, "64% In 4d, 31% Br 4s"], [25.6, 119.5, 8, "98% In 4d"], [86.5, 89.9, 6, "100% In 4p", "DFT's"], [129.6, 60.5, 2, "100% In 4s", "DFT's"]], "BEB_cross_section_Å²": {"10 eV": 0.199, "12 eV": 1.69, "15 eV": 4.45, "20 eV": 7.96, "30 eV": 11.8, "50 eV": 14.2, "70 eV": 14.2, "100 eV": 13.2, "200 eV": 9.98, "500 eV": 5.75, "1000 eV": 3.47}, "its_peak": {"eV": 58, "Å²": 14.3}, "BEB_rate_coefficient_for_Maxwellian_electrons_m³_per_s": {"kT = 2 eV": 7.9e-16, "kT = 3 eV": 5.5e-15, "kT = 5 eV": 3e-14, "kT = 10 eV": 1.3e-13}, "agreement": "Its first level, at 8.51 eV, is 1% above ωB97M-V's vertical ionisation energy without its spin–orbit shift. Its peak is 9% above that on Hartree–Fock's levels, and its rate at kT = 3 eV is 17% above theirs."}, "in_ωB97M-V": {"dipole_moment_D": 2.09, "mean_polarisability_Å³": 15.5}, "atoms_in_ωB97X-D3(BJ)_Å": "In 0.000 0.000 0.000; Br -0.447 1.295 2.063; I 2.496 -0.469 -0.746", "run_times": ["ωB97X-D3(BJ) relaxations of a neutral species, with its vibrations, and its single points in four functionals and with spin–orbit coupling, and its ions at that structure, its Hartree–Fock orbitals and its dipole in small fields, in PySCF (3 atoms): 397 s on 4 vCPUs (AMD EPYC).", "ωB97X-D3(BJ) single points of a neutral and its cation, with the neutral's Hartree–Fock orbitals and G0W0 levels, in PySCF (3 atoms): 79 s on 4 vCPUs (AMD EPYC)."]}